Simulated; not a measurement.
{"formula": "Cs2PaBr2Cl4", "space_group": "C2/m", "property": "relaxed structure and formation energy", "method": {"name": "r²SCAN+rVV10", "program": "dft", "known_error": "On compounds of Pa to Cm in our tests, with or without rVV10, it missed over 50 measured formation enthalpies by 0.07 to 0.08 eV per atom and 147 volumes by 2.2% on average. Its competing phases and elements may have used any of our builds. Put on one zero, their energies agreed within 0.13 meV per atom in nine of ten, but about one magnetic run in fifty ended in another state."}, "notes": ["A learned potential took the relaxation's first steps, and DFT finished it. No distortion of lower symmetry was looked for, except any that an order of spins or orbitals brings, so the crystal may be unstable against one.", "The values with spin–orbit coupling rest on a further run, with no atom moved and the spins started along c. All the others leave it out. With Pa to Cm we haven't tested the coupling's effect on the formation energy against measurement, and it can differ much between functionals and between programs.", "The hull is built from a list of measured and predicted phases of these elements, in the same method. Most of those were relaxed by a learned potential and then loosely by DFT, which in a few left the potential's cell as it was.", "In our tests the cohesive energies of Th to Cm missed by up to 1 eV per atom.", "The formation energy is relative to bcc Cs, tetragonal Pa, solid Br₂ and Cl₂ molecules.", "Our list of phases has no other structure of this formula, so none was compared.", "Few compounds of Pa have been made, so a missing competing phase is likelier than usual.", "A partly filled 5f shell has several states in r²SCAN, and a calculation can end in one that is up to 0.1 eV per atom above the lowest, with another gap and another ranking of the magnetic orders.", "The moments on protactinium are the spins alone, without the orbital moment, which opposes the spin and is usually as large or larger. The real moments on protactinium, and their order, may be quite different, or they may vanish.", "Protactinium has no stable isotope, so this crystal is radioactive.", "With spin–orbit coupling a gap in r²SCAN+rVV10 is usually too narrow, so it needn't be nearer the real one than the gap without.", "r²SCAN+rVV10 can choose the wrong magnetic order, or give one to a crystal that really has none."], "caution": "Some of these results are doubtful; see the notes after them.", "values": {"formation_energy_eV_per_atom": -2.274, "energy_above_hull_meV_per_atom": 3, "cohesive_energy_eV_per_atom": 4.12, "band_gap_eV": 1.23, "gap_is_direct": true, "least_direct_gap_eV": 1.23, "density_g_per_cm3": 4.36, "volume_Å3_per_atom": 33.81, "magnetic_order": "ferromagnetic", "kind_of_order_is_decided_in_this_method": false, "net_moment_μB_per_formula_unit": 1.0, "formation_energy_with_spin_orbit_eV_per_atom": -2.272, "band_gap_with_spin_orbit_eV": 1.02, "dimensions_of_bonding": 3, "is_polar": false, "nearest_neighbours_Å": {"Pa–Cl": 2.64, "Pa–Br": 2.81, "Cs–Cl": 3.66}, "neighbours": {"Cs": "8 Cl at 3.66 to 3.92 Å and 4 Br (1 at 3.73, 1 at 3.74 and 2 at 3.77 Å) [CsCl₈Br₄ anticuboctahedron]", "Pa": "4 Cl at 2.64 Å and 2 Br at 2.81 Å [PaCl₄Br₂ octahedron]", "Br": "1 Pa at 2.81 Å and 4 Cs (1 at 3.73, 1 at 3.74 and 2 at 3.77 Å)", "Cl": "1 Pa at 2.64 Å and 4 Cs at 3.66 to 3.92 Å"}, "lowest_mixture_of_other_formulas": [{"formula": "Cs2PaCl6", "space_group": "P-3m1", "share_of_atoms": 0.667, "formation_energy_eV_per_atom": -2.435, "structure_is_by_analogy": true}, {"formula": "Cs2PaBr6", "space_group": "Fm-3m", "share_of_atoms": 0.333, "formation_energy_eV_per_atom": -1.963, "structure_is_by_analogy": true}], "energy_above_that_mixture_meV_per_atom": 3}, "structure": {"cell": {"a": 13.281, "b": 7.53, "c": 6.087, "beta": 91.32}, "sites": [["Cs", "4i", 0.3394, 0, 0.262], ["Pa", "2a", 0, 0, 0], ["Br", "4i", 0.1759, 0, 0.753], ["Cl", "8j", 0.0815, 0.254, 0.2442]], "relaxed_in": "r²SCAN+rVV10", "before_relaxation": {"source": "a calculated one from the Alexandria database", "space_group": "C2/m", "cell": {"a": 13.736, "b": 7.749, "c": 6.411, "beta": 91.1}, "sites": [["Cs", "4i", 0.3386, 0, 0.2642], ["Pa", "2a", 0, 0, 0], ["Br", "4i", 0.1734, 0, 0.7669], ["Cl", "8j", 0.0777, 0.2467, 0.2348]]}}, "notes_on_the_results": {"notes": ["Another state ties with parallel spins, which are shown by convention.", "The lowest orders that were compared lie within 1 meV per magnetic atom of each other, so in this method the crystal would order only below about 10 K, if at all, unless other pairs of spins couple more strongly.", "The magnetic order is undecided, since the lowest states are too close to rank with confidence.", "The gap depends on the order: in r²SCAN+rVV10 and on the same k-points, another state, with opposed spins and no net moment, has a gap that is 0.08 eV wider.", "The band gap is direct, at the zone-boundary point k = (1, 0, 0). Both edges of the gap belong to the majority spin. r²SCAN puts the filled 5f levels of protactinium too high and the empty ones too low, so the real gap may be much wider than r²SCAN's, as it was by 1.5 to 2 eV in our tests of three dioxides. Here k is in the reciprocal axes of the conventional cell."]}, "run_times": {"relaxation_and_ground_state": ["The learned potential PET-MAD, first guess at the structure, which DFT may not use (9 atoms): 11 s on 4 vCPUs (Intel Xeon).", "r²SCAN+rVV10 single point, 8 runs: from 10 s (9 atoms, 24 k-points, light settings) to 28 s (9 atoms, 30 k-points, spin-polarised) on 4 vCPUs (Intel Xeon), summing to 2.4 min.", "r²SCAN+rVV10 single point, 7 runs (spin-polarised): from 7 s (18 atoms, 15 k-points, light settings) to 17 s (9 atoms, 120 k-points) on 16 vCPUs, summing to 72 s.", "r²SCAN+rVV10 relaxation (9 atoms, 30 k-points, spin-polarised, 5 steps): 17 s on 16 vCPUs (Intel Xeon).", "r²SCAN+rVV10 single point with band energies, 2 runs (9 atoms, 144 k-points, spin-polarised): 18 s (bands at 79 k-points) and 28 s (bands at 30 k-points) on 16 vCPUs (Intel Xeon).", "r²SCAN+rVV10 single point with band energies (9 atoms, 24 k-points, bands at 15 k-points, spin-polarised): 30 s on 4 vCPUs (Intel Xeon).", "r²SCAN+rVV10+SOC single point with band energies, 2 runs (9 atoms, 24 k-points): 12 s (with a search for the band edges over many further k-points) and 23 s (bands at 15 k-points) on 16 vCPUs.", "Together these used 57 vCPU-minutes."]}}